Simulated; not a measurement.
{"formula": "Sr2SiO4", "space_group": "P2_1/c", "property": "point defect", "of": {"defect": "La on Sr's site", "site": ["Sr", "4e", 0.3135, 0.1579, 0.0767]}, "method": {"name": "HSE06 supercell at one k-point, with the atoms relaxed from where r²SCAN left them after a search in PBEsol, and corrected for its size, with r²SCAN's changes of energy in a larger supercell of 252 atoms", "program": "VASP 6.6.1, with our DFT code for the band gap and the permittivities, and pydefect 0.10.1 for the correction", "known_error": "Twenty donors' levels were 0.13 eV from measured ones on average, but the eight deeper than 0.1 eV were 0.3 off and the worst 1.2; those tests had no larger supercell and no relaxation in the hybrid."}, "notes": ["Where La has a partly filled d or f shell, its levels are less sure, since its starting structures and spins come from semilocal functionals, and a hybrid too can misplace such a shell.", "Only the nearest neighbours are listed, so longer bonds may be left out. An element's sites are numbered in the order in which the structure lists them.", "The remaining notes are on the crystal's structure and ground state.", "The gap in r²SCAN is typically 20 to 30% too narrow, by our tests."], "caution": "Some of these results are doubtful; see the notes after them.", "structure": {"cell": {"a": 5.672, "b": 7.089, "c": 11.007, "beta": 117.84}, "sites": [["Sr", "4e", 0.0296, 0.0004, 0.3026], ["Sr", "4e", 0.3135, 0.1579, 0.0767], ["Si", "4e", 0.3394, 0.7212, 0.0812], ["O", "4e", 0.155, 0.6773, 0.6411], ["O", "4e", 0.2428, 0.6817, 0.4291], ["O", "4e", 0.2908, 0.0042, 0.5699], ["O", "4e", 0.3459, 0.2307, 0.8222]], "relaxed_in": "r²SCAN", "starting_structure": "a calculated one from the Materials Project"}, "values": {"host_band_gap_eV": 6.34, "stable_charges": null, "transition_levels": [{"charges": "+1/0", "above_valence_band_eV": null, "below_conduction_band_eV": null}]}, "ground_state": {"method": "r²SCAN", "program": "our DFT code", "energy_above_hull_meV_per_atom": 0, "magnetic_order": "none"}, "notes_on_the_results": {"notes": ["Charges from +1 to −1 were calculated, in a supercell of 112 atoms whose images lie 12.1 Å apart. There, at one mean-value k-point, away from Γ, VASP relaxed 42 defect structures with PBEsol, and then, with r²SCAN, the best at each charge that the defect held. A relaxation stops, often at its first step in the second functional, once it is predicted to gain under 4 meV more in the first or 8 meV in the second, and that gain is counted. One that runs out of steps may have up to 50 meV left. The size correction (after Kumagai and Oba) uses a static permittivity of 9.8 to 14.8 by axis. Each of two sites of Sr had its own search through the charges. The numbers here are for the site Sr2, on which the defect costs least in r²SCAN, to within 0.05 eV, at a charge of 0.", "VASP then relaxed the perfect cell and four of the defect's structures in HSE06, on the same lattice. The perfect cell's atoms moved by up to 0.02 Å, which gained 0.04 eV, and the defect's structures were given the same moves beforehand. The valence-band top is the perfect cell's highest level, moved by r²SCAN's step from its k-point to the true top, and the gap of 6.3 eV is HSE06's by our DFT code.", "The study in r²SCAN has these doubts. At a charge of 0 the electron settles on La, whose empty 4f levels r²SCAN puts too low, so that charge's energy and levels aren't settled. The hybrid started only from its structures, so a level beside a charge of 0 isn't settled here either.", "With r²SCAN, VASP also relaxed the states that are stable or nearly so in a larger supercell, of 252 atoms whose images lie 15.3 Å apart, and corrected them likewise. That changed their energies by 0.00 eV at +1 and −0.01 eV at 0. HSE06 wasn't run in that cell, and its energies at those charges are given the same changes.", "As the Fermi level rises through the gap, the defect's charge seems to go from +1 to 0. (+1/0) isn't settled: at a charge of 0, the study in r²SCAN, with self-interaction taken out, traps its electron, and the hybrid binds it less than that study does, and by under 0.6 eV if at all, starting from a structure from that study. Whatever that state's energy, the charges +1 and −1 cross 6.17 eV above the valence-band top and 0.17 eV below the conduction-band bottom, so the donor level is at least that deep. It isn't known whether the defect can turn negative.", "Counting from the valence-band top, the study from r²SCAN's energies, in the same gap, has (+1/0) at 4.37 eV. That study's energy at a charge of 0 isn't plain r²SCAN's, whose self-interaction tends to spread a carrier. The trapped electron's energy is taken from its orbital, as calculated in the same structure without that carrier. Not all of that study's levels are settled.", "At a charge of +1, it has 6 O at 2.32 to 2.77 Å, where Sr had 6 O at 2.39 to 2.83 Å.", "The defect's own relaxation in HSE06 gained 0.02 eV at +1 and 0.04 eV at −1. With self-interaction taken out, the study in r²SCAN traps an electron 1.97 eV from the conduction-band bottom, at a charge of 0. Methods can differ by half an eV or more on such a carrier, even on one structure.", "The levels on the other site are only for information, and are from r²SCAN's energies in the first supercell, counted from HSE06's valence-band top. On Sr1 it costs 0.32 eV less in mid-gap, and has (+1/0) at 4.88 eV.", "These further numbers aren't settled. A state at a charge of 0 isn't counted, since a carrier is bound less than in r²SCAN with its self-interaction taken out. If it is counted, then by HSE06's own states, at +1, 0 and −1, (+1/0) lies 0.40 eV below the conduction-band bottom.", "No starting structure put a second electron into the first one's distortion, so a state with two may lie lower than any here, which would deepen its level or add one.", "HSE06 often makes so wide a gap too narrow, by a few tenths of an eV or, in the widest, by over 2 eV, so levels may lie further from one edge or both than is given, and one just inside the true gap may be missed."]}, "run_times": {"this_property": ["Our DFT code, r²SCAN single point (28 atoms, 24 k-points): 17 s on 4 vCPUs (AMD EPYC).", "Our DFT code, HSE06 single point with band energies (28 atoms, 18 k-points, bands at 6 k-points): 2.5 min on 16 vCPUs (AMD EPYC).", "Our DFT code, r²SCAN single point with band energies (28 atoms, 48 k-points, bands at 4 k-points): 12 s on 16 vCPUs (AMD EPYC).", "Our DFT code, r²SCAN DFPT Γ-point phonons, permittivity and Born charges with their ground state (28 atoms, 24 k-points, further k-points of its own for the field's response): 69 s on 16 vCPUs (AMD EPYC).", "pydefect, finite-size charge corrections, 57 runs: 2 to 4 s each on 4 vCPUs, summing to 2.3 min.", "Its runs, timed or not, include those on the perfect crystal, and the semilocal search for the defect's structures."]}}